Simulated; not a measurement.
{"material": "amorphous Si₅₄Na₃₀Zr₁₆ oxide", "nominal_atomic_percent": {"Na": 11.76, "O": 60.78, "Si": 21.18, "Zr": 6.27}, "how_its_cells_were_made": "The learned potential PET-MAD-S 1.6 cooled 6 melts of about 101 atoms (starting temperature 3500 to 4200 K) at 76 to 92 K/ps, with its pressure corrected to DFT's, to 45% of their starting temperature, and then to 300 K in a few ps. VASP, in r²SCAN+rVV10 without spin, then relaxed each glass's atoms and volume at 0 K. Springs kept the hot anions from pairing. So fast a quench leaves more disorder than a real glass has, and the composition may really crystallise or unmix.", "cell": "Number 6 of 6. One cell's values scatter about the glass's.", "atoms_in_the_cell": {"Na": 12, "O": 62, "Si": 21, "Zr": 7}, "structure": {"method": "A learned potential's quench, last relaxed in r²SCAN+rVV10 by our DFT code.", "cubic_cell_side_angstrom": 11.447, "positions_angstrom": {"Na": [[1.12, 1.34, 5.78], [5.99, 7.07, 9.62], [3.4, 3.52, 5.09], [11.27, 7.64, 2.03], [10.81, 3.84, 4.15], [2.8, 8.36, 2.5], [7.14, 3.64, 4.1], [4.56, 10.54, 8.58], [0.23, 7.42, 8.38], [2.16, 1.32, 10.41], [9.44, 1.9, 1.86], [2.72, 6.68, 10.92]], "O": [[6.51, 0.52, 10.48], [4.25, 1.38, 9.39], [7.94, 3.76, 6.42], [7.48, 6.04, 8.06], [9.69, 0.63, 11.39], [2.14, 3.29, 7.12], [3.1, 5.85, 4.88], [8.49, 10.38, 9.77], [3.24, 9.13, 4.53], [8.57, 10.06, 5.96], [10.44, 3.17, 0.16], [3.23, 3.7, 1.89], [5.38, 10.49, 2.61], [4.84, 6.41, 0.09], [10.74, 8.79, 5.96], [4.65, 1.57, 2.52], [10.5, 2.96, 6.48], [2.63, 3.5, 10.02], [4.77, 6.92, 3.17], [10.18, 5.76, 7.59], [8.96, 4.04, 2.8], [0.04, 0.14, 2.33], [1.15, 7.51, 3.92], [4.83, 4.93, 8.43], [0.69, 9.55, 9.49], [10.24, 5.66, 1.08], [5.61, 5.19, 5.09], [10.47, 9.54, 0.09], [9.96, 0.4, 4.4], [10.27, 9.46, 3.28], [7.69, 6.09, 1.46], [0.66, 5.19, 5.35], [5.01, 7.59, 5.76], [5.15, 2.97, 6.81], [1.41, 5.52, 8.69], [1.34, 10.83, 7.26], [0.58, 4.0, 2.12], [0.26, 0.75, 9.31], [5.75, 4.02, 2.24], [0.09, 3.45, 9.2], [1.77, 2.49, 3.87], [10.28, 10.6, 7.88], [1.71, 1.78, 1.23], [7.41, 0.06, 4.08], [4.3, 0.15, 0.35], [1.31, 10.92, 0.15], [8.49, 6.95, 5.83], [3.57, 9.53, 6.94], [0.88, 10.72, 4.58], [8.4, 1.25, 6.28], [7.8, 10.22, 0.58], [7.34, 8.89, 3.62], [0.9, 5.05, 11.21], [5.91, 9.39, 10.0], [5.61, 10.11, 5.23], [1.36, 8.27, 0.38], [9.17, 8.17, 7.98], [8.92, 2.41, 8.56], [9.51, 6.64, 3.26], [1.62, 7.38, 6.47], [2.78, 11.06, 2.34], [5.11, 2.6, 0.14]], "Si": [[4.68, 2.98, 1.67], [1.58, 6.51, 5.08], [0.32, 10.82, 8.48], [1.31, 4.36, 9.8], [8.82, 6.63, 7.38], [8.96, 2.63, 6.95], [9.22, 10.54, 11.24], [9.01, 5.52, 2.19], [11.02, 10.8, 3.69], [5.08, 1.19, 10.76], [8.57, 0.09, 5.21], [9.68, 9.39, 7.02], [4.41, 9.1, 5.65], [4.31, 0.07, 1.98], [0.63, 9.49, 11.15], [6.44, 10.2, 3.83], [4.62, 6.42, 4.7], [1.84, 2.98, 2.38], [11.23, 4.44, 0.76], [7.0, 10.37, 10.53], [1.45, 0.22, 1.58]], "Zr": [[6.21, 4.72, 6.99], [0.33, 4.45, 7.18], [10.24, 2.0, 9.95], [9.07, 8.17, 4.37], [5.73, 6.0, 1.65], [3.8, 3.22, 8.27], [1.65, 9.31, 5.83]]}}, "density": {"method": "The volume that VASP's r²SCAN+rVV10 gave after the learned potential's quench.", "known_error": "It was 4% from the measured density (root mean square) in 45 oxide glasses and dense films.", "g_per_cm3": 2.76}, "thermal_conductivity": {"method": "Calculated by the harmonic theory of Allen and Feldman, in r²SCAN+rVV10 without spin, by our plane-wave PAW DFT code. That relaxed the cell's atoms again at its volume, to 0.003 eV/Å, and found its force constants by perturbation theory, at 500 eV and Γ. They were interpolated to 4×4×4 wavevectors, with the long-ranged forces of the Born charges. A mode's diffusivity sums its couplings to the others by the heat flux, and we gave that sum's delta function a Gaussian's standard deviation of 1.2 meV, which is four spacings of the lower half of the modes. The modes have Bose–Einstein statistics, and the structure is frozen at every temperature. Anharmonicity, the long free paths of sound waves, any electrons' heat and a film's interfaces are left out.", "known_error": "It usually reads low, and it failed its check on films. For about 55 bulk oxide glasses at room temperature, it gave a median 0.8 of the measured value, and 0.65 to 1.1 for eight in ten. About a quarter of those were measured as diffusivities, which we multiplied by our own heat capacities. For 19 oxide and nitride films the median was 0.8 too, but that range was 0.5 to 1.6, and it predicted the changes between one laboratory's films no better than assuming none. In–Zn and In–Ga–Zn oxides read 0.45 to 0.75, and no oxide of Hf or Zr could be checked. Other temperatures are nearly unchecked, and the cold values can be much lower still, as Si₃N₄'s was at 100 K.", "at_300_k_w_per_m_k": 0.621, "along_x_y_and_z_at_300_k_w_per_m_k": [0.749, 0.56, 0.552], "by_temperature_w_per_m_k": {"100 K": 0.359, "150 K": 0.466, "200 K": 0.535, "250 K": 0.584, "300 K": 0.621, "400 K": 0.671, "500 K": 0.703, "600 K": 0.724}}, "dielectric_response": {"method": "Perturbation theory in r²SCAN+rVV10 by our DFT code, on a shifted 2×2×2 mesh, with the ions' part from the harmonic modes at Γ. One soft mode can dominate that part in a cell.", "known_error": "These weren't themselves checked against measurements. In 356 oxide cells both constants were a median 2% above those of a method in VASP, whose static constant erred by about 25% against measured oxides. That one was 1.6 to 1.8 times too high for five of nine films with much La or Zr, and only 0.4 to 0.6 of the four highest measured constants, those of Nb₂O₅, SrTa₂O₆, LaLuO₃ and a bismuth borate.", "electronic_dielectric_constant": 2.48, "static_dielectric_constant": 6.61, "mean_born_charges_e": {"Na": 1.09, "O": -1.74, "Si": 3.11, "Zr": 4.19}}, "run_times": ["r²SCAN+rVV10 relaxation, perturbation theory with a field and Allen–Feldman sums in our DFT code (102 atoms): 484 s on 16 vCPUs (AMD EPYC)."]}